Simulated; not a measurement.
{"formula": "Li4NI", "space_group": "Pbcm", "property": "spin–orbit splittings at the band edges", "method": {"name": "r²SCAN with spin–orbit coupling", "program": "dft", "known_error": "In our tests on 11 semiconductors with no atom heavier than tellurium, r²SCAN's split-off energies were typically 5% under the measured ones (in Carrier and Wei, arXiv:cond-mat/0403409), while its gaps are usually too narrow, and its spin splittings have had only one test against measurement (Sakano et al., arXiv:1205.3005)."}, "notes": ["The bands, and so the gap, were made self-consistent with spin–orbit coupling, with no atom moved.", "The crystal has an inversion, which with time reversal keeps every level twofold, so no band's spins are split.", "Coordinates of k are in the reciprocal axes of the conventional cell.", "The remaining notes are on the crystal's structure and ground state.", "The gap in r²SCAN is typically 20 to 30% too narrow, by our tests."], "caution": "The crystal's structure or ground state is in some doubt; see the notes after the results.", "values": {"r²SCAN_gap_without_the_coupling_eV": 2.27, "r²SCAN_gap_with_the_coupling_eV": 2.27, "valence_top_at": "zone-boundary point k = (0.5, 0, 0)", "conduction_bottom_at": "Γ", "valence_spin_splitting_meV": 0, "valence_spin_splitting_coefficient_α_eV_Å": 0, "conduction_spin_splitting_meV": 0, "conduction_spin_splitting_coefficient_α_eV_Å": 0}, "structure": {"cell": {"a": 7.072, "b": 7.913, "c": 7.738}, "sites": [["Li", "4c", 0.0198, 0.25, 0], ["Li", "4d", 0.0341, 0.5062, 0.25], ["Li", "8e", 0.2652, 0.5199, 0.5274], ["N", "4a", 0, 0, 0], ["I", "4d", 0.4805, 0.6613, 0.25]], "relaxed_in": "r²SCAN", "starting_structure": "a calculated one from the Alexandria database"}, "ground_state": {"method": "r²SCAN", "program": "dft", "energy_above_hull_meV_per_atom": 28, "magnetic_order": "none"}, "notes_on_the_results": {"notes": ["Without the coupling, neither edge is a threefold level that lies clear of the other bands, so no split-off energy is given.", "The remaining notes are on the crystal's structure and ground state.", "Learned potentials relaxed some other structures of this formula and put them higher, and DFT didn't calculate them, so one may still be lower."]}, "run_times": {"this_property": ["r²SCAN+SOC single point with band energies (24 atoms, 24 k-points, with a search for the band edges over many further k-points): 21 s on 16 vCPUs (Intel Xeon)."]}}